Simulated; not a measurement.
{"formula": "KInCl3", "space_group": "P-3", "property": "spin–orbit splittings at the band edges", "method": {"name": "r²SCAN with spin–orbit coupling", "program": "dft", "known_error": "In our tests on 11 semiconductors with no atom heavier than tellurium, r²SCAN's split-off energies were typically 5% under the measured ones (in Carrier and Wei, arXiv:cond-mat/0403409), while its gaps are usually too narrow, and its spin splittings have had only one test against measurement (Sakano et al., arXiv:1205.3005)."}, "notes": ["The bands, and so the gap, were made self-consistent with spin–orbit coupling, with no atom moved.", "The crystal has an inversion, which with time reversal keeps every level twofold, so no band's spins are split.", "The remaining notes are on the crystal's structure and ground state.", "The gap of a halide in r²SCAN+rVV10 is typically 25 to 35% too narrow, by our tests."], "structure": {"cell": {"a": 7.993, "c": 10.461}, "sites": [["K", "2c", 0, 0, 0.2441], ["K", "2d", "1/3", "2/3", 0.3738], ["In", "2d", "1/3", "2/3", -0.0007], ["In", "2d", "1/3", "2/3", 0.7413], ["Cl", "6g", 0.0892, 0.3907, 0.1249], ["Cl", "6g", 0.0958, 0.3842, 0.6196]], "relaxed_in": "r²SCAN+rVV10", "starting_structure": "a calculated one from the Open Quantum Materials Database"}, "values": {"r²SCAN_gap_without_the_coupling_eV": 3.36, "r²SCAN_gap_with_the_coupling_eV": 3.36, "valence_top_at": "Γ", "conduction_bottom_at": "A", "valence_spin_splitting_meV": 0, "valence_spin_splitting_coefficient_α_eV_Å": 0, "conduction_spin_splitting_meV": 0, "conduction_spin_splitting_coefficient_α_eV_Å": 0}, "ground_state": {"method": "r²SCAN+rVV10", "program": "dft", "energy_above_hull_meV_per_atom": 0, "magnetic_order": "none"}, "notes_on_the_results": {"notes": ["Without the coupling, neither edge is a threefold level that lies clear of the other bands, so no split-off energy is given."]}, "run_times": {"this_property": ["r²SCAN single point (20 atoms, 18 k-points): 22 s on 4 vCPUs (Intel Xeon).", "r²SCAN single point (20 atoms, 81 k-points): 14 s on 16 vCPUs (Intel Xeon).", "r²SCAN single point with band energies (20 atoms, 18 k-points, bands at 39 k-points): 19 s on 16 vCPUs (Intel Xeon).", "r²SCAN single point with band energies, 2 runs (20 atoms, 18 k-points): 28 s (bands at 9 k-points) and 29 s (bands at 8 k-points) on 4 vCPUs (Intel Xeon).", "r²SCAN+SOC single point with band energies (20 atoms, 18 k-points, with a search for the band edges over many further k-points): 25 s on 16 vCPUs (Intel Xeon).", "Together these used 21 vCPU-minutes."]}}